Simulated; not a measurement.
{"formula": "Cu5AgAl2", "space_group": "Pbam", "property": "Bader charges", "method": {"name": "r²SCAN, with Bader's analysis of the density", "program": "our DFT code", "known_error": "In our tests on over 100 crystals, our DFT code's and VASP's mean charges of an element differed by 0.01 e in the median, and by about 0.3 e at most, in perchlorates, where our DFT code's match a calculation with all the electrons."}, "notes": ["Sites are numbered by element in the order of the structure's list, and are given only where an element's atoms differ by 0.05 e or more.", "A Bader charge is not an oxidation state: in a salt it's usually smaller, and in an alloy it also counts how the atoms share the space.", "Our own script averages the atoms' charges, and gives any maximum of the density on a bond between two like atoms of a non-metal or metalloid to those atoms.", "Electrons between the atoms, as in an electride, count as an atom's unless the density has a maximum there."], "values": {"mean_charges_e": {"Cu": -0.44, "Ag": -0.75, "Al": 1.48}, "charges_of_unlike_sites_e": {"Cu1": -0.43, "Cu2": -0.48, "Cu3": -0.42}, "mean_basin_volumes_Å3": {"Cu": 13.8, "Ag": 17.9, "Al": 8.1}}, "structure": {"cell": {"a": 5.284, "b": 10.552, "c": 3.689}, "sites": [["Cu", "2a", 0, 0, 0], ["Cu", "4g", 0.0079, 0.2453, 0], ["Cu", "4h", 0.247, 0.1293, 0.5], ["Ag", "2c", 0, 0.5, 0], ["Al", "4h", 0.2366, 0.8699, 0.5]], "relaxed_in": "r²SCAN", "starting_structure": "a calculated one from the Alexandria database"}, "ground_state": {"method": "r²SCAN", "program": "our DFT code", "energy_above_hull_meV_per_atom": 70, "magnetic_order": "none"}, "run_times": {"this_property": ["Our DFT code, r²SCAN single point with Bader charges (16 atoms, 420 k-points): 28 s on 16 vCPUs (Intel Xeon)."]}}